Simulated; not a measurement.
{"formula": "MnCo10B3", "space_group": "Fm-3m", "property": "Bader charges", "method": {"name": "r²SCAN, with Bader's analysis of the density", "program": "our DFT code", "known_error": "In our tests on over 100 crystals, our DFT code's and VASP's mean charges of an element differed by 0.01 e in the median, and by about 0.3 e at most, in perchlorates, where our DFT code's match a calculation with all the electrons."}, "notes": ["Sites are numbered by element in the order of the structure's list, and are given only where an element's atoms differ by 0.05 e or more.", "A Bader charge is not an oxidation state: in a salt it's usually smaller, and in an alloy it also counts how the atoms share the space.", "Our own script averages the atoms' charges, and gives any maximum of the density on a bond between two like atoms of a non-metal or metalloid to those atoms.", "Electrons between the atoms, as in an electride, count as an atom's unless the density has a maximum there.", "The remaining notes are on the crystal's structure and ground state.", "r²SCAN puts the magnetic metals Cr, Fe and Co too low in energy beside many of their compounds, so one that has been made can seem unstable, most of all where that element is among its competing phases.", "r²SCAN can give a metal moments that are too large, or that the real one lacks, and can choose the wrong order."], "structure": {"cell": {"a": 10.372}, "sites": [["Mn", "8c", 0.25, 0.25, 0.25], ["Co", "32f", 0.3817, 0.3817, 0.3817], ["Co", "48h", 0, 0.1682, 0.1682], ["B", "24e", 0.28, 0, 0]], "relaxed_in": "r²SCAN", "starting_structure": "a calculated one from the Alexandria database"}, "values": {"mean_charges_e": {"Mn": 0.67, "Co": 0.09, "B": -0.52}, "charges_of_unlike_sites_e": {"Co1": 0.02, "Co2": 0.13}, "mean_basin_volumes_Å3": {"Mn": 10.6, "Co": 10.6, "B": 7.5}}, "ground_state": {"method": "r²SCAN", "program": "our DFT code", "energy_above_hull_meV_per_atom": 78, "magnetic_order": "ferromagnetic"}, "run_times": {"this_property": ["Our DFT code, r²SCAN single point with Bader charges (28 atoms, 7×7×7 k-mesh, spin-polarised): 66 s on 16 vCPUs (AMD EPYC)."]}}